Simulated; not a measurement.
{"material": "amorphous SiO₂/largely crystalline HfO₂ with an oxide layer of Ga", "family": "dipole layers between amorphous silica and largely crystalline hafnia", "design": {"dopant": "Ga", "codopant": null, "share": 50}, "added_cations_1e14_per_cm2": {"Ga": 7.26}, "method": "Learned potentials made this structure. NEP89 quenched the two films, and PET-MAD relaxed them, and then, with every mass set to 25 u, melted the middle of the stack at 5000 K, held it at 3200 K for 4.5 ps, cooled it to 1400 K in 9 ps and then to 100 K, and relaxed it. r²SCAN at 500 eV (PAW, Γ point, dipole correction) then relaxed it for up to 12 steps, towards 0.12 eV/Å. Atoms tagged 0 stayed where the potentials put them, and those tagged 2 moved as one body. The undoped stacks' and crystalline oxides' values were calculated beforehand in the DFT code, with the same PAW files. A threshold shift is the vacuum step of a blank, which is the same stack with a layer of HfO₂, less this stack's.", "check_against_measurements": "This method missed its check: for six elements, differences between mean shifts were 0.32 V off, where 0.25 was allowed and predicting no change gives 0.44. That supports a large change's direction, and not its size. The other quantities are unchecked. No measured shift was compared for Ga.", "limits": "There is no silicon channel, gate metal or fixed charge, and the layer was put at the interface by hand. The potentials have no explicit long-range electrostatics. PET-MAD's energies favour large dipoles more than r²SCAN's do, so it probably exaggerates differences between layers. The slab's free faces can set its gap. The melt's height is fixed by an assumed volume for each oxide, which the added thickness mostly repeats.", "note": "This is one small glass. Its step scatters from glass to glass by 0.6 to 1.2 V, depending on the layer, so only the mean of many is a prediction. A state's shares are as the DFT code divides it among the atoms, and another division would give other shares.", "zero_of_the_shifts": "The blank only adds HfO₂ to HfO₂, which should shift nothing, yet its vacuum step lies 0.26 ± 0.05 V from that of the stack with no layer, for an unknown cause. So the zero of these shifts is unsure by about that much, and those from the blank were mostly more negative than the measured ones.", "threshold_shift_of_all_cells_V": {"mean": 0.137, "standard_error": 0.067, "cells": 128, "mean_from_the_stack_with_no_layer": 0.402}, "r2SCAN": {"vacuum_step_hafnia_less_silica_eV": -1.403, "slab_gap_eV": 3.902, "highest_filled_state_shares": {"O": 0.94, "Si": 0.01, "Hf": 0.01, "Ga": 0.04}, "lowest_empty_state_shares": {"O": 0.57, "Si": 0.01, "Hf": 0.12, "Ga": 0.29}, "threshold_shift_V": 0.629, "largest_force_left_eV_per_angstrom": 0.111, "dopants": {"Ga": {"effective_coordination_number": 3.99, "oxygen_bond_angstrom": 1.859, "share_of_its_oxygens_on_Si": 0.09, "share_of_its_oxygens_on_Hf": 0.83}}, "Si_O_Si_bridges": 46, "oxygens_on_one_Si": 4, "O_O_bonds": 0}, "structure_from_the_learned_potentials": {"cell_angstrom": [10.5, 10.5, 29.0], "elements": "O O O O O O Si O O O O Si O Si O O O O O O Si Si O O O Si O O Si Si O O Si O O O Si Si O O O Si O Si O Si O O O O O Si Si Si O O Si Si O Si O Si O Si O O O Si O O O Si O O O Hf O O O Hf Hf Hf O O O Hf Hf O O O O O O O O O O O Hf O O Hf O Hf O Hf O O Hf Hf O O Hf O O Hf Hf Hf O O O O O Hf Hf Hf O O O O O O Hf O O O Hf Hf O O Hf Hf O O O Ga O O O Ga O O Ga O Ga Ga O Ga O O O Ga Ga O", "tags": "10001101011011010100010001101011110100110100101110011000110110110010001012112222121121221212222111111221211221212112211222212111121221121112221211111111111111111111", "positions_angstrom": [[0.14, 5.822, 13.486], [0.661, 9.747, 8.335], [6.392, 0.08, 6.071], [7.056, 6.276, 7.96], [8.803, 1.046, 12.744], [6.595, 4.363, 9.809], [3.548, 4.322, 8.582], [0.962, 0.447, 12.944], [1.014, 5.761, 5.712], [1.401, 9.55, 10.794], [5.934, 8.075, 12.735], [2.032, 4.522, 6.011], [3.817, 6.891, 11.802], [6.49, 9.384, 10.114], [0.21, 8.219, 6.217], [8.989, 2.278, 9.675], [8.786, 9.761, 7.06], [3.483, 5.356, 9.803], [6.623, 9.384, 8.485], [3.448, 2.837, 9.23], [7.683, 5.137, 8.891], [4.473, 8.37, 11.977], [4.848, 4.446, 7.613], [6.923, 8.059, 6.135], [3.56, 4.6, 5.36], [10.354, 5.782, 9.631], [4.878, 4.38, 11.84], [0.083, 6.417, 8.124], [1.498, 10.48, 9.504], [8.781, 2.547, 8.085], [7.315, 8.061, 10.604], [2.402, 4.63, 12.212], [1.632, 9.54, 12.396], [3.256, 9.278, 12.664], [0.452, 0.403, 5.957], [0.049, 2.727, 11.758], [10.4, 6.648, 6.514], [6.131, 1.59, 6.638], [0.396, 4.226, 9.694], [0.332, 6.65, 10.931], [1.228, 3.154, 5.562], [10.314, 1.63, 12.934], [7.602, 1.926, 7.197], [0.953, 1.858, 6.523], [2.389, 2.994, 15.255], [5.069, 4.354, 6.006], [8.762, 5.765, 9.898], [4.942, 9.114, 10.599], [7.026, 2.839, 11.922], [2.431, 1.623, 7.133], [10.278, 2.245, 7.578], [0.01, 2.712, 10.167], [7.252, 1.213, 12.174], [3.51, 1.493, 8.325], [5.62, 2.829, 5.686], [5.017, 1.381, 7.791], [7.26, 7.294, 12.053], [6.443, 4.281, 11.434], [8.871, 6.285, 6.027], [3.626, 5.331, 11.421], [0.99, 1.493, 9.769], [7.275, 6.494, 6.369], [7.054, 5.673, 12.022], [10.338, 7.051, 12.472], [2.263, 4.556, 7.623], [8.531, 4.134, 7.953], [7.042, 0.275, 10.821], [10.399, 9.663, 6.89], [6.222, 5.468, 5.614], [3.064, 0.186, 9.134], [0.776, 8.293, 12.961], [7.186, 9.444, 6.95], [0.547, 9.09, 19.601], [4.028, 10.232, 23.628], [4.019, 8.87, 19.293], [9.335, 8.022, 19.419], [9.264, 2.585, 21.627], [7.524, 7.792, 23.583], [7.53, 10.234, 23.631], [5.775, 3.833, 23.211], [5.709, 2.518, 19.496], [7.527, 1.174, 22.106], [2.189, 9.285, 17.672], [9.437, 9.203, 17.569], [4.026, 2.539, 23.578], [3.737, 2.311, 16.558], [4.03, 6.419, 22.105], [9.277, 0.055, 21.817], [1.858, 6.569, 17.741], [4.025, 4.982, 23.636], [0.561, 1.222, 19.889], [2.27, 2.579, 21.625], [0.53, 4.978, 23.64], [9.272, 7.833, 21.625], [5.779, 0.056, 21.813], [7.363, 1.252, 15.874], [6.002, 6.337, 14.758], [5.616, 2.266, 17.549], [2.259, 2.408, 19.532], [7.528, 6.783, 19.983], [0.754, 3.73, 19.436], [5.78, 9.084, 23.203], [5.773, 2.582, 21.623], [0.245, 5.246, 18.201], [7.525, 4.983, 23.64], [0.551, 10.489, 17.893], [0.369, 4.104, 16.583], [0.52, 2.536, 23.581], [9.274, 3.833, 23.215], [5.997, 8.353, 19.471], [5.779, 5.303, 21.821], [4.063, 1.458, 20.023], [7.527, 6.422, 22.111], [3.513, 3.569, 18.471], [8.768, 7.5, 12.639], [2.281, 9.081, 23.203], [0.531, 6.416, 22.108], [7.772, 10.321, 17.454], [5.989, 4.493, 19.171], [2.286, 7.828, 21.619], [7.52, 2.54, 23.583], [4.034, 7.789, 23.576], [9.279, 5.306, 21.828], [2.203, 7.922, 19.378], [4.027, 1.17, 22.103], [9.39, 2.499, 19.534], [0.496, 6.556, 19.948], [7.477, 1.729, 19.954], [5.819, 9.96, 18.068], [0.536, 7.787, 23.575], [2.932, 5.705, 14.765], [2.279, 5.301, 21.818], [9.278, 9.085, 23.208], [9.174, 1.263, 18.014], [4.129, 8.199, 16.164], [0.528, 10.228, 23.634], [1.495, 4.48, 13.91], [7.492, 5.554, 18.162], [8.884, 4.274, 18.898], [2.275, 0.053, 21.814], [0.526, 1.168, 22.108], [2.276, 3.832, 23.211], [7.755, 9.364, 19.46], [5.78, 7.831, 21.619], [6.318, 7.248, 17.76], [4.03, 9.651, 17.389], [6.168, 0.691, 13.25], [4.334, 5.54, 16.904], [0.068, 2.743, 14.119], [6.729, 2.93, 16.154], [4.353, 0.485, 15.921], [7.442, 4.492, 16.524], [6.034, 0.239, 14.975], [0.371, 0.679, 16.057], [4.799, 5.086, 15.098], [3.004, 6.742, 16.323], [6.885, 9.25, 15.724], [0.627, 2.423, 15.877], [5.117, 3.294, 15.201], [2.241, 1.463, 17.742], [9.251, 6.608, 17.907], [5.938, 7.682, 15.931], [4.322, 5.209, 18.688], [3.844, 6.423, 19.918]]}, "structure_after_r2SCAN": {"cell_angstrom": [10.5, 10.5, 29.0], "elements": "O O O O O O Si O O O O Si O Si O O O O O O Si Si O O O Si O O Si Si O O Si O O O Si Si O O O Si O Si O Si O O O O O Si Si Si O O Si Si O Si O Si O Si O O O Si O O O Si O O O Hf O O O Hf Hf Hf O O O Hf Hf O O O O O O O O O O O Hf O O Hf O Hf O Hf O O Hf Hf O O Hf O O Hf Hf Hf O O O O O Hf Hf Hf O O O O O O Hf O O O Hf Hf O O Hf Hf O O O Ga O O O Ga O O Ga O Ga Ga O Ga O O O Ga Ga O", "tags": "10001101011011010100010001101011110100110100101110011000110110110010001012112222121121221212222111111221211221212112211222212111121221121112221211111111111111111111", "positions_angstrom": [[0.241, 5.757, 13.505], [0.661, 9.747, 8.335], [6.392, 0.08, 6.071], [7.056, 6.276, 7.96], [8.85, 0.991, 12.688], [6.604, 4.341, 9.8], [3.548, 4.322, 8.582], [1.01, 0.398, 12.898], [1.014, 5.761, 5.712], [1.443, 9.492, 10.775], [5.988, 8.028, 12.74], [2.032, 4.522, 6.011], [3.864, 6.832, 11.832], [6.526, 9.348, 10.112], [0.21, 8.219, 6.217], [8.991, 2.273, 9.674], [8.786, 9.761, 7.06], [3.516, 5.346, 9.812], [6.623, 9.384, 8.485], [3.448, 2.837, 9.23], [7.683, 5.137, 8.891], [4.52, 8.311, 11.981], [4.848, 4.446, 7.613], [6.923, 8.059, 6.135], [3.56, 4.6, 5.36], [10.361, 5.76, 9.626], [4.912, 4.328, 11.847], [0.083, 6.417, 8.124], [1.507, 10.457, 9.508], [8.781, 2.547, 8.085], [7.376, 8.046, 10.616], [2.432, 4.56, 12.197], [1.681, 9.484, 12.374], [3.302, 9.228, 12.647], [0.452, 0.403, 5.957], [0.076, 2.713, 11.762], [10.4, 6.648, 6.514], [6.131, 1.59, 6.638], [0.398, 4.202, 9.678], [0.366, 6.592, 10.939], [1.228, 3.154, 5.562], [10.356, 1.57, 12.9], [7.602, 1.926, 7.197], [0.953, 1.858, 6.523], [2.543, 2.78, 15.145], [5.069, 4.354, 6.006], [8.769, 5.759, 9.893], [4.988, 9.048, 10.601], [7.06, 2.797, 11.904], [2.431, 1.623, 7.133], [10.278, 2.245, 7.578], [0.015, 2.694, 10.164], [7.299, 1.17, 12.134], [3.51, 1.493, 8.325], [5.62, 2.829, 5.686], [5.017, 1.381, 7.791], [7.318, 7.246, 12.05], [6.472, 4.239, 11.424], [8.871, 6.285, 6.027], [3.659, 5.28, 11.43], [0.977, 1.457, 9.783], [7.275, 6.494, 6.369], [7.093, 5.629, 11.999], [10.403, 6.98, 12.488], [2.263, 4.556, 7.623], [8.531, 4.134, 7.953], [7.074, 0.249, 10.78], [10.399, 9.663, 6.89], [6.222, 5.468, 5.614], [3.064, 0.186, 9.134], [0.828, 8.241, 12.952], [7.186, 9.444, 6.95], [0.716, 8.867, 19.516], [4.192, 10.007, 23.542], [4.198, 8.643, 19.236], [9.506, 7.804, 19.328], [9.429, 2.361, 21.541], [7.689, 7.567, 23.497], [7.694, 10.01, 23.545], [5.94, 3.608, 23.125], [5.891, 2.284, 19.408], [7.691, 0.95, 22.02], [2.373, 9.081, 17.611], [9.611, 8.987, 17.486], [4.19, 2.314, 23.492], [3.893, 2.106, 16.445], [4.195, 6.195, 22.019], [9.442, -0.169, 21.731], [2.026, 6.368, 17.682], [4.189, 4.758, 23.55], [0.735, 1.003, 19.792], [2.435, 2.354, 21.54], [0.695, 4.754, 23.554], [9.437, 7.608, 21.539], [5.944, -0.168, 21.728], [7.531, 1.049, 15.8], [6.141, 6.149, 14.665], [5.78, 2.069, 17.46], [2.429, 2.199, 19.438], [7.698, 6.563, 19.898], [0.914, 3.51, 19.358], [5.944, 8.86, 23.117], [5.938, 2.358, 21.537], [0.417, 5.036, 18.132], [7.69, 4.759, 23.554], [0.728, 10.276, 17.815], [0.58, 3.913, 16.508], [0.685, 2.312, 23.495], [9.439, 3.609, 23.129], [6.178, 8.14, 19.396], [5.943, 5.079, 21.735], [4.23, 1.262, 19.937], [7.692, 6.198, 22.025], [3.658, 3.365, 18.36], [8.826, 7.41, 12.653], [2.445, 8.857, 23.117], [0.696, 6.192, 22.022], [7.951, 10.102, 17.366], [6.16, 4.271, 19.097], [2.451, 7.604, 21.533], [7.684, 2.316, 23.497], [4.199, 7.565, 23.49], [9.443, 5.082, 21.742], [2.381, 7.707, 19.312], [4.191, 0.946, 22.017], [9.563, 2.283, 19.448], [0.66, 6.335, 19.873], [7.652, 1.504, 19.872], [5.991, 9.772, 18.018], [0.7, 7.563, 23.489], [3.054, 5.514, 14.744], [2.443, 5.076, 21.732], [9.442, 8.861, 23.122], [9.338, 1.059, 17.927], [4.307, 8.014, 16.104], [0.693, 10.004, 23.548], [1.554, 4.364, 13.905], [7.662, 5.34, 18.076], [9.057, 4.052, 18.795], [2.44, -0.172, 21.728], [0.691, 0.944, 22.022], [2.441, 3.608, 23.125], [7.935, 9.152, 19.373], [5.944, 7.607, 21.533], [6.521, 7.061, 17.672], [4.211, 9.461, 17.33], [6.245, 0.614, 13.221], [4.527, 5.38, 16.839], [0.118, 2.628, 14.122], [6.885, 2.725, 16.066], [4.519, 0.28, 15.857], [7.567, 4.3, 16.44], [6.194, 0.044, 14.914], [0.532, 0.467, 15.983], [4.941, 4.9, 15.031], [3.176, 6.572, 16.278], [7.045, 9.051, 15.641], [0.811, 2.212, 15.81], [5.265, 3.111, 15.128], [2.405, 1.256, 17.65], [9.424, 6.39, 17.819], [6.105, 7.479, 15.853], [4.497, 4.984, 18.604], [4.009, 6.185, 19.843]]}, "run_times": ["melt and quench of 2 cells with the learned potential PET-MAD, 64 runs (164 atoms): 2,658 to 6,344 s each on 4 vCPUs (AMD EPYC, Intel Xeon).", "r²SCAN relaxation, 128 runs (164 atoms): 89 to 1,094 s each on 16 vCPUs (AMD EPYC, Intel Xeon).", "HSE06 single point, 4 runs (164 atoms): 358 to 728 s each on 16 vCPUs (AMD EPYC, Intel Xeon)."]}